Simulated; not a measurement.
{"formula": "Sc3AuC2", "space_group": "P6_3/mmc", "property": "band gap", "method": {"name": "HSE06, without phonons or spin–orbit coupling, but for the values that name the coupling", "program": "dft", "known_error": "In our tests on 27 semiconductors to which it gave under 1 eV, HSE06 missed the measured gap by 0.2 eV on average."}, "notes": ["The change that spin–orbit coupling makes to the gap is from HSE06 made self-consistent with it.", "The gap with the coupling is the one to compare with measurement.", "In our tests on 16 gaps under 4 eV, HSE06 with the coupling was 0.2 eV narrower than measured on average, and it can be 1 eV narrower in an ionic crystal."], "caution": "Some of these results are doubtful; see the notes after them.", "structure": {"cell": {"a": 3.382, "c": 18.927}, "sites": [["Sc", "2a", 0, 0, 0], ["Sc", "4f", "1/3", "2/3", 0.1312], ["Au", "2b", 0, 0, 0.25], ["C", "4f", "1/3", "2/3", 0.5762]], "relaxed_in": "r²SCAN", "starting_structure": "a calculated one from the Open Quantum Materials Database"}, "values": {"band_gap_eV": 0.24, "gap_type": "indirect", "valence_top_at": "Γ", "conduction_bottom_at": "M", "least_direct_gap_eV": 0.33, "least_direct_gap_at": "M", "band_gap_with_spin_orbit_eV": 0.13, "least_direct_gap_with_spin_orbit_eV": 0.23}, "ground_state": {"method": "r²SCAN", "program": "dft", "energy_above_hull_meV_per_atom": 8, "band_gap_eV": 0.09, "band_gap_with_spin_orbit_eV": 0.0, "magnetic_order": "none"}, "notes_on_the_results": {"notes": ["In so narrow a gap the coupling may have inverted the bands, which this calculation doesn't check.", "The remaining notes are on the crystal's structure and ground state.", "Spin–orbit coupling takes the ground state's density of states at the Fermi level from 0.00 to 0.12 per eV per atom."]}, "run_times": {"this_property": ["HSE06 single point (12 atoms, 128 k-points): 29 s on 16 vCPUs (AMD EPYC).", "HSE06 single point with band energies (12 atoms, 128 k-points, bands at 5 k-points): 39 s on 16 vCPUs (AMD EPYC).", "HSE06+SOC single point (12 atoms, 128 k-points): 3.7 min on 16 vCPUs (AMD EPYC).", "HSE06+SOC single point with band energies (12 atoms, 128 k-points, bands at 5 k-points): 3.6 min on 32 vCPUs (AMD EPYC).", "Together these used 3.2 vCPU-hours."]}}